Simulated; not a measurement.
{"formula": "PrZnSn", "space_group": "P6_3/mmc", "property": "Mössbauer parameters", "of": {"nucleus": "119Sn"}, "method": {"name": "r²SCAN", "program": "our DFT code", "known_error": "In our tests its isomer shifts missed 27 measured ones by 0.12 mm/s on average, and its splittings were typically a quarter off, and too large for tin(II)."}, "notes": ["The parameters are for atoms at rest. Velocities are for the γ ray of 23.87 keV. The splitting has the sign of eQVzz, for the excited level's tabulated quadrupole moment Q of −132 mb (Stone, IAEA, INDC(NDS)-0833, 2021).", "The isomer shift is against CaSnO₃ or SnO₂, from the density at the nucleus by a straight line that is fitted to the measured shifts of 27 sites. How well it ranks similar crystals hasn't been tested. Any hyperfine field from the 4f moments of Pr is left out.", "Spin–orbit coupling is left out, which can move the gradients at and beside Sn. In our tests it moved some heavy elements' by next to nothing, and Bi's in Bi₂Se₃ by over half.", "The remaining notes are on the crystal's structure and ground state.", "Pr is calculated as trivalent, with its 4f electrons held in the core, so their moment and levels are left out. Its PAW file is pslibrary's, regenerated with an added f projector that was set by agreement with VASP.", "The ground state's values with spin–orbit coupling are our DFT code's without it, plus the changes that VASP finds in r²SCAN, since our DFT code can't add it with our PAW files that hold 4f electrons in the core."], "values": {"sites": {"Sn": {"isomer_shift_mm_per_s": 1.73, "quadrupole_splitting_mm_per_s": 0.44, "Vzz_1e21_V_per_m2": -5.29, "asymmetry": 0, "Vzz_axis": "along c"}}}, "structure": {"cell": {"a": 4.542, "c": 16.979}, "sites": [["Pr", "2a", 0, 0, 0], ["Pr", "2b", 0, 0, 0.25], ["Zn", "4f", "1/3", "2/3", 0.1555], ["Sn", "4f", "1/3", "2/3", 0.6169]], "relaxed_in": "r²SCAN", "starting_structure": "a calculated one from the Materials Project"}, "ground_state": {"method": "r²SCAN", "program": "our DFT code", "energy_above_hull_meV_per_atom": 0, "magnetic_order_without_4f_moments": "none"}, "notes_on_the_results": {"notes": ["By Löwdin's projections, Sn's valence shell holds 1.46 s and 3.54 p electrons, of which the p orbital along the axis of Vzz holds 1.18 electrons, and the two across it 1.18 each on average. These counts move charge from anions to cations, so they compare only between sites with like neighbours, and to about 0.03 electron. In our tests an imbalance of under 0.2 electron followed the gradient poorly. In a few test crystals an s electron was worth about +3.6 mm/s of shift, and a p electron −0.4."]}, "run_times": {"this_property": ["Our DFT code, r²SCAN single point with electric field gradients (12 atoms, 784 k-points): 12 s on 16 vCPUs (AMD EPYC).", "Our DFT code, r²SCAN single point with electric field gradients (12 atoms, 363 k-points): 17 s on 4 vCPUs (AMD EPYC).", "Our DFT code, r²SCAN single point (12 atoms, 363 k-points): 23 s on 4 vCPUs (AMD EPYC).", "Together these used 5.9 vCPU-minutes."]}}